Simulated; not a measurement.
{"formula": "GdMn12", "space_group": "Imm2", "property": "orbital make-up of the electronic states", "method": {"name": "r²SCAN, with Löwdin's projections of the states", "program": "our DFT code", "known_error": "In our tests on 61 crystals, our DFT code and VASP agreed within 0.05 eV on a centre and 1 point on a share nine times in ten, but another choice of orbitals often changes a share by 10 to 60% of itself, and typically moves a centre by 0.1 eV, or by 0.3 for an early metal's d and 0.7 for a metal's p."}, "notes": ["Our DFT code projects the states on free atoms' orbitals, made orthogonal by Löwdin's method, and our own script averages over energy, so counts and shares are approximate.", "A shell's centre is the mean energy of the middle 80% of its filled states, over all its element's atoms, and its marks are the means around their 10% and 90% points. Its count includes its share of the bonds, so a formally empty shell has one too.", "r²SCAN puts Gd's filled 4f states about 3 eV too high, and its empty ones too low.", "Energies are from the Fermi level, and states are counted down to −12 eV, or −17 for Gd 5d. A shell may have gaps between its marks, so its centre is a mean and needn't be a level. Weight in a distant band can pull a mark far out, and the centre too.", "Densities of states are of both spins, and are converged to about 5%, except beside narrow peaks and in dips. Those at the Fermi level are averaged over about 0.1 eV, so beside a steep edge they take in its tail.", "The rest of the states lies in shells that aren't named, such as most elements' outer s, or in no orbital, as between the atoms. Most metals' empty p shells aren't projected on, so their neighbours' counts and shares take in part of that weight.", "The d shell of Gd is wide enough to take in part of the neighbours' states, so its weight in the filled states and at the Fermi level can be too high.", "These states are calculated without spin–orbit coupling, which would split Gd 4f.", "The remaining notes are on the crystal's structure and ground state.", "A non-collinear magnetic order, of which none was calculated, may be lower.", "r²SCAN can give a metal moments that are too large, or that the real one lacks, and can choose the wrong order.", "r²SCAN's large moments on Mn made several metals' volumes over 5% too large in our tests."], "caution": "The crystal's structure or ground state is in some doubt; see the notes after the results.", "structure": {"cell": {"a": 9.089, "b": 9.099, "c": 5.05}, "sites": [["Gd", "2a", 0, 0, 0], ["Mn", "4c", 0.2263, 0, 0.4693], ["Mn", "4c", 0.3523, 0, 0.9584], ["Mn", "4d", 0, 0.2267, 0.5248], ["Mn", "4d", 0, 0.3523, 0.0325], ["Mn", "8e", 0.2468, 0.2551, 0.7439]], "relaxed_in": "r²SCAN", "starting_structure": "a measured one from the Crystallography Open Database"}, "values": {"filled_shells": {"Gd 5d": {"electrons_per_atom": 2.5, "centre_eV": -2.23, "lower_mark_eV": -4.8, "upper_mark_eV": -0.5}, "Gd 4f": {"electrons_per_atom": 7.0, "centre_eV": -5.38, "lower_mark_eV": -5.4, "upper_mark_eV": -5.3}, "Mn 3d": {"electrons_per_atom": 5.6, "centre_eV": -3.38, "lower_mark_eV": -4.5, "upper_mark_eV": -1.4}}, "states_at_the_fermi_level_per_eV_per_atom": 0.42, "mean_states_per_eV_per_atom_in_ranges_from_the_fermi_level": {"−1.5 to 0 eV": 0.66, "−0.3 to 0 eV": 0.44, "0 to 0.3 eV": 0.7, "0 to 1.5 eV": 1.29}, "shares_at_the_fermi_level_percent": {"Mn 3d": 68, "Gd 5d": 13, "the rest": 19}, "states_at_the_fermi_level_per_eV_per_atom_of_its_element": {"Gd 5d": 0.69, "Gd 4f": 0.02, "Mn 3d": 0.31}}, "ground_state": {"method": "r²SCAN", "program": "our DFT code", "energy_above_hull_meV_per_atom": 19, "magnetic_order": "antiferromagnetic"}, "notes_on_the_results": {"notes": ["Within 1.5 eV of the Fermi level the density of states, per eV and atom and averaged over about 0.1 eV, is highest (2.32) at +0.65 eV. Within 1.5 eV of the Fermi level it is lowest (0.39) at −0.10 eV.", "The remaining notes are on the crystal's structure and ground state.", "Its volume ends 17% larger than in the measured structure from which it began, which is beyond the usual error.", "The crystal's structure is within 0.1 Å of space group I-4m2.", "The crystal's relaxation began in space group I4/mmm with 13 atoms in the primitive cell, and didn't keep that symmetry."]}, "run_times": {"this_property": ["Our DFT code, r²SCAN single point with density of states (26 atoms, 112 k-points, 832-point k-mesh for the density of states, spin-polarised): 9.6 min on 16 vCPUs (AMD EPYC)."]}}